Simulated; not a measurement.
{"material": "amorphous SiO₂/largely crystalline HfO₂ with an oxide layer of 50% Al and 50% Ra", "family": "dipole layers between amorphous silica and largely crystalline hafnia", "design": {"dopant": "Ra", "codopant": "Al", "share": 50}, "added_cations_1e14_per_cm2": {"Al": 3.63, "Ra": 3.63}, "method": "Learned potentials made this structure. NEP89 quenched the two films, and PET-MAD relaxed them, and then, with every mass set to 25 u, melted the middle of the stack at 5000 K, held it at 3200 K for 4.5 ps, cooled it to 1400 K in 9 ps and then to 100 K, and relaxed it. r²SCAN at 500 eV (PAW, Γ point, dipole correction) then relaxed it for up to 12 steps, towards 0.12 eV/Å. Atoms tagged 0 stayed where the potentials put them, and those tagged 2 moved as one body. The undoped stacks' and crystalline oxides' values were calculated beforehand in the DFT code, with the same PAW files. A threshold shift is the vacuum step of a blank, which is the same stack with a layer of HfO₂, less this stack's.", "check_against_measurements": "This method missed its check: for six elements, differences between mean shifts were 0.32 V off, where 0.25 was allowed and predicting no change gives 0.44. That supports a large change's direction, and not its size. The other quantities are unchecked. Measured with Al alone, in other stacks: +40 mV for each 10¹⁴/cm² (Suarez-Segovia et al., IEEE Electron Device Letters), and +0.12 V for 0.56 nm of its oxide (Zheng et al., IEEE Transactions on Electron Devices, 2022). No measured shift was compared for Ra.", "limits": "There is no silicon channel, gate metal or fixed charge, and the layer was put at the interface by hand. The potentials have no explicit long-range electrostatics. PET-MAD's energies favour large dipoles more than r²SCAN's do, so it probably exaggerates differences between layers. The slab's free faces can set its gap. The melt's height is fixed by an assumed volume for each oxide, which the added thickness mostly repeats.", "note": "This is one small glass. Its step scatters from glass to glass by 0.6 to 1.2 V, depending on the layer, so only the mean of many is a prediction. A state's shares are as the DFT code divides it among the atoms, and another division would give other shares.", "zero_of_the_shifts": "The blank only adds HfO₂ to HfO₂, which should shift nothing, yet its vacuum step lies 0.26 ± 0.05 V from that of the stack with no layer, for an unknown cause. So the zero of these shifts is unsure by about that much, and those from the blank were mostly more negative than the measured ones.", "threshold_shift_of_all_cells_V": {"mean": -0.494, "standard_error": 0.077, "cells": 127, "mean_from_the_stack_with_no_layer": -0.227}, "r2SCAN": {"vacuum_step_hafnia_less_silica_eV": -0.944, "slab_gap_eV": 3.97, "highest_filled_state_shares": {"O": 0.91, "Si": 0.0, "Hf": 0.04, "Al": 0.0, "Ra": 0.04}, "lowest_empty_state_shares": {"O": 0.4, "Si": 0.0, "Hf": 0.6, "Al": 0.0, "Ra": 0.0}, "threshold_shift_V": -0.024, "largest_force_left_eV_per_angstrom": 0.043, "dopants": {"Al": {"effective_coordination_number": 4.18, "oxygen_bond_angstrom": 1.785, "share_of_its_oxygens_on_Si": 0.47, "share_of_its_oxygens_on_Hf": 0.47}, "Ra": {"effective_coordination_number": 6.41, "oxygen_bond_angstrom": 2.802, "share_of_its_oxygens_on_Si": 0.33, "share_of_its_oxygens_on_Hf": 0.67}}, "Si_O_Si_bridges": 44, "oxygens_on_one_Si": 8, "O_O_bonds": 0}, "structure_from_the_learned_potentials": {"cell_angstrom": [10.5, 10.5, 30.0], "elements": "O O O Si O O Si O O Si Si Si O O Si Si O Si O Si O Si Si Si O O Si O Si O O O Si Si O O Si O O Si O O Si O O O O O O O O O O Si O Si Si O O Si O O O O O O O O Si O O O O Hf Hf O O O O O O O O Hf Hf O O Hf O O O Hf O O O O Hf Hf O O O O Hf O Hf O O O Hf O Hf Hf O O O O O Hf Hf Hf O O O Hf Hf O O Hf O Hf O O O Hf O Hf O O O O Hf O Hf O O Al O O Ra O Al Ra O O O O Al Ra O O Al Ra", "tags": "011011110011110001000010000011011101011110111101000011001110011110001010212112212221211212111111112222111222212212111221122122111222221121122211111111111111111111", "positions_angstrom": [[9.99, 1.163, 5.655], [6.374, 0.809, 11.25], [3.935, 10.224, 11.636], [6.334, 0.602, 7.445], [10.171, 8.376, 9.627], [7.765, 10.046, 14.224], [9.915, 4.417, 10.752], [10.205, 2.847, 10.549], [8.33, 4.993, 8.147], [7.31, 4.896, 9.411], [0.59, 1.929, 9.545], [5.62, 7.622, 10.089], [9.318, 10.377, 16.358], [2.108, 2.173, 10.112], [10.016, 8.405, 8.035], [2.273, 7.023, 7.265], [2.165, 5.665, 6.367], [9.231, 10.488, 14.7], [5.89, 4.426, 8.731], [10.462, 2.546, 6.444], [2.137, 4.033, 8.436], [7.879, 7.685, 6.221], [2.94, 3.028, 11.202], [8.198, 4.75, 6.53], [9.816, 9.944, 7.534], [5.176, 10.099, 6.893], [4.969, 8.501, 7.115], [7.59, 0.715, 6.426], [2.609, 3.653, 14.192], [6.592, 6.32, 9.976], [8.616, 7.689, 7.659], [10.35, 4.981, 12.186], [0.839, 8.524, 13.261], [10.136, 9.69, 10.562], [2.608, 6.528, 8.79], [8.287, 4.483, 10.619], [9.007, 10.452, 6.209], [2.455, 2.915, 12.751], [2.818, 4.625, 10.802], [7.145, 10.214, 10.382], [10.059, 4.455, 14.608], [3.49, 7.952, 6.67], [3.975, 8.722, 12.288], [5.103, 8.631, 13.431], [8.678, 10.266, 10.853], [4.414, 2.373, 11.306], [8.546, 9.016, 5.458], [0.085, 9.4, 14.465], [6.987, 0.029, 8.81], [0.841, 7.789, 7.314], [8.214, 6.169, 5.688], [1.482, 3.083, 6.083], [4.327, 7.598, 11.145], [4.948, 0.989, 11.984], [6.249, 7.796, 6.377], [5.566, 3.624, 7.332], [1.993, 5.21, 9.518], [9.711, 1.443, 14.248], [0.468, 0.36, 9.868], [2.477, 4.132, 6.851], [10.492, 2.224, 8.027], [0.381, 5.32, 9.783], [6.604, 8.747, 10.714], [0.293, 9.154, 11.923], [8.587, 7.691, 16.038], [5.664, 2.043, 7.645], [4.088, 3.887, 6.704], [4.992, 8.235, 8.703], [0.411, 5.407, 13.617], [6.736, 4.058, 6.284], [0.336, 7.042, 13.754], [9.41, 3.754, 6.1], [3.625, 0.488, 22.528], [9.117, 0.534, 20.436], [2.213, 5.744, 23.013], [1.661, 2.752, 15.154], [10.031, 8.396, 18.484], [8.834, 2.246, 24.493], [8.836, 9.242, 24.494], [4.905, 5.672, 20.827], [1.098, 0.495, 22.728], [6.349, 3.996, 22.728], [0.776, 9.246, 24.54], [4.696, 4.219, 16.855], [10.129, 0.494, 24.12], [3.084, 5.298, 17.337], [5.921, 5.708, 17.041], [2.214, 9.244, 23.014], [7.574, 4.035, 18.976], [8.834, 5.746, 24.496], [2.15, 7.466, 19.005], [6.258, 5.826, 19.315], [10.149, 5.545, 19.693], [9.802, 2.696, 16.767], [7.798, 7.066, 18.834], [10.241, 2.451, 20.412], [3.647, 7.301, 20.415], [6.316, 2.265, 19.118], [8.877, 7.489, 22.536], [3.584, 9.242, 24.486], [8.877, 0.49, 22.537], [0.775, 2.246, 24.541], [10.347, 8.2, 16.509], [2.864, 9.262, 20.724], [1.433, 5.608, 18.546], [6.35, 0.497, 22.728], [3.624, 3.992, 22.53], [1.096, 3.994, 22.725], [4.877, 7.494, 24.115], [2.373, 5.651, 20.752], [7.465, 9.246, 23.021], [2.212, 2.246, 23.013], [5.064, 7.525, 19.065], [6.023, 2.245, 24.542], [1.974, 3.621, 18.971], [5.368, 0.392, 19.166], [0.124, 0.728, 18.745], [4.877, 0.494, 24.114], [10.129, 3.994, 24.119], [8.955, 4.051, 20.452], [7.71, 2.187, 20.888], [1.099, 7.494, 22.727], [6.35, 7.496, 22.73], [3.632, 3.974, 20.445], [4.877, 3.994, 24.114], [6.024, 5.744, 24.542], [7.748, 5.783, 20.938], [3.894, 0.63, 20.449], [5.648, 2.435, 17.161], [7.464, 2.246, 23.02], [3.582, 2.243, 24.484], [3.584, 5.746, 24.485], [0.777, 5.744, 24.54], [10.129, 7.494, 24.119], [2.515, 0.725, 18.965], [9.047, 7.64, 20.27], [3.626, 7.49, 22.529], [2.439, 2.187, 20.951], [7.881, 9.29, 20.725], [8.874, 3.993, 22.537], [7.464, 5.745, 23.022], [6.024, 9.247, 24.541], [1.329, 9.4, 19.063], [4.958, 2.369, 20.682], [4.029, 3.806, 14.939], [1.276, 2.075, 19.536], [10.465, 9.406, 20.651], [0.538, 6.34, 16.889], [6.886, 9.201, 17.673], [5.207, 0.935, 13.578], [10.404, 2.777, 15.132], [8.478, 5.217, 16.596], [1.679, 9.252, 17.006], [5.207, 9.68, 15.832], [1.991, 5.155, 13.941], [2.49, 8.48, 13.129], [9.438, 1.203, 17.516], [3.612, 7.448, 15.8], [4.981, 4.084, 18.914], [8.063, 1.042, 18.625], [5.973, 9.963, 14.26], [3.4, 0.938, 16.344]]}, "structure_after_r2SCAN": {"cell_angstrom": [10.5, 10.5, 30.0], "elements": "O O O Si O O Si O O Si Si Si O O Si Si O Si O Si O Si Si Si O O Si O Si O O O Si Si O O Si O O Si O O Si O O O O O O O O O O Si O Si Si O O Si O O O O O O O O Si O O O O Hf Hf O O O O O O O O Hf Hf O O Hf O O O Hf O O O O Hf Hf O O O O Hf O Hf O O O Hf O Hf Hf O O O O O Hf Hf Hf O O O Hf Hf O O Hf O Hf O O O Hf O Hf O O O O Hf O Hf O O Al O O Ra O Al Ra O O O O Al Ra O O Al Ra", "tags": "011011110011110001000010000011011101011110111101000011001110011110001010212112212221211212111111112222111222212212111221122122111222221121122211111111111111111111", "positions_angstrom": [[9.99, 1.163, 5.655], [6.366, 0.826, 11.233], [3.936, 10.237, 11.654], [6.334, 0.602, 7.445], [10.174, 8.391, 9.628], [7.766, 10.114, 14.313], [9.911, 4.408, 10.765], [10.126, 2.832, 10.518], [8.33, 4.993, 8.147], [7.31, 4.896, 9.411], [0.577, 1.94, 9.561], [5.611, 7.634, 10.105], [9.369, 10.491, 16.432], [2.062, 2.228, 10.194], [10.016, 8.405, 8.035], [2.273, 7.023, 7.265], [2.165, 5.665, 6.367], [9.244, 10.542, 14.77], [5.89, 4.426, 8.731], [10.462, 2.546, 6.444], [2.137, 4.033, 8.436], [7.879, 7.685, 6.221], [2.944, 3.068, 11.266], [8.198, 4.75, 6.53], [9.816, 9.944, 7.534], [5.176, 10.099, 6.893], [4.969, 8.501, 7.115], [7.59, 0.715, 6.426], [2.609, 3.731, 14.29], [6.574, 6.326, 9.962], [8.616, 7.689, 7.659], [10.402, 4.907, 12.197], [0.816, 8.554, 13.278], [10.147, 9.709, 10.566], [2.608, 6.528, 8.79], [8.284, 4.525, 10.63], [9.007, 10.452, 6.209], [2.52, 3.003, 12.828], [2.841, 4.651, 10.803], [7.146, 10.227, 10.386], [10.042, 4.516, 14.637], [3.49, 7.952, 6.67], [3.972, 8.744, 12.331], [5.104, 8.668, 13.465], [8.684, 10.288, 10.831], [4.404, 2.379, 11.31], [8.546, 9.016, 5.458], [0.077, 9.424, 14.495], [6.987, 0.029, 8.81], [0.841, 7.789, 7.314], [8.214, 6.169, 5.688], [1.482, 3.083, 6.083], [4.331, 7.622, 11.172], [4.951, 1.004, 11.998], [6.249, 7.796, 6.377], [5.566, 3.624, 7.332], [1.997, 5.207, 9.526], [9.739, 1.485, 14.283], [0.487, 0.363, 9.849], [2.477, 4.132, 6.851], [10.492, 2.224, 8.027], [0.385, 5.306, 9.789], [6.609, 8.756, 10.708], [0.299, 9.218, 11.938], [8.643, 7.826, 16.104], [5.664, 2.043, 7.645], [4.088, 3.887, 6.704], [4.992, 8.235, 8.703], [0.401, 5.434, 13.629], [6.736, 4.058, 6.284], [0.276, 7.063, 13.647], [9.41, 3.754, 6.1], [3.704, 0.669, 22.666], [9.151, 0.7, 20.549], [2.291, 5.925, 23.151], [1.646, 2.81, 15.211], [10.024, 8.605, 18.627], [8.912, 2.427, 24.631], [8.914, 9.423, 24.632], [4.953, 5.844, 20.961], [1.176, 0.676, 22.866], [6.427, 4.177, 22.866], [0.854, 9.426, 24.678], [4.691, 4.385, 16.999], [10.208, 0.675, 24.258], [3.105, 5.492, 17.484], [5.928, 5.844, 17.124], [2.292, 9.425, 23.152], [7.611, 4.19, 19.1], [8.913, 5.927, 24.634], [2.158, 7.641, 19.171], [6.288, 5.993, 19.427], [10.18, 5.71, 19.816], [9.765, 2.792, 16.797], [7.832, 7.216, 18.962], [10.285, 2.628, 20.54], [3.69, 7.48, 20.54], [6.346, 2.414, 19.23], [8.956, 7.67, 22.674], [3.662, 9.423, 24.624], [8.956, 0.671, 22.675], [0.854, 2.426, 24.679], [10.354, 8.359, 16.661], [2.928, 9.441, 20.867], [1.461, 5.796, 18.662], [6.428, 0.678, 22.866], [3.703, 4.173, 22.668], [1.175, 4.175, 22.863], [4.956, 7.675, 24.253], [2.428, 5.827, 20.911], [7.544, 9.427, 23.159], [2.29, 2.427, 23.151], [5.088, 7.674, 19.178], [6.102, 2.426, 24.68], [2.001, 3.804, 19.11], [5.403, 0.55, 19.31], [0.15, 0.915, 18.851], [4.955, 0.675, 24.252], [10.208, 4.175, 24.257], [8.986, 4.224, 20.572], [7.76, 2.355, 21.028], [1.177, 7.675, 22.865], [6.429, 7.677, 22.868], [3.674, 4.153, 20.576], [4.956, 4.175, 24.252], [6.102, 5.925, 24.68], [7.792, 5.947, 21.078], [3.932, 0.805, 20.572], [5.644, 2.596, 17.309], [7.542, 2.427, 23.158], [3.661, 2.424, 24.622], [3.663, 5.927, 24.623], [0.856, 5.924, 24.678], [10.208, 7.675, 24.257], [2.543, 0.912, 19.103], [9.074, 7.803, 20.373], [3.705, 7.671, 22.667], [2.479, 2.368, 21.09], [7.934, 9.459, 20.877], [8.953, 4.174, 22.675], [7.543, 5.926, 23.16], [6.102, 9.428, 24.679], [1.37, 9.586, 19.178], [4.995, 2.55, 20.8], [4.001, 3.907, 15.082], [1.315, 2.255, 19.664], [10.53, 9.612, 20.783], [0.566, 6.51, 17.019], [6.911, 9.329, 17.759], [5.223, 0.956, 13.581], [10.39, 2.844, 15.173], [8.495, 5.33, 16.675], [1.697, 9.419, 17.144], [5.218, 9.762, 15.866], [1.979, 5.221, 13.995], [2.476, 8.502, 13.152], [9.457, 1.32, 17.604], [3.627, 7.608, 15.901], [4.998, 4.266, 19.043], [8.098, 1.198, 18.738], [5.975, 10.003, 14.317], [3.476, 1.05, 16.435]]}, "run_times": ["melt and quench of 2 cells with the learned potential PET-MAD, 64 runs (162 atoms): 1,942 to 4,843 s each on 4 vCPUs (AMD EPYC, Intel Xeon).", "r²SCAN relaxation, 128 runs (162 atoms): 213 to 3,487 s each on 16 vCPUs (AMD EPYC, Intel Xeon).", "HSE06 single point, 4 runs (162 atoms): 489 to 642 s each on 16 vCPUs (AMD EPYC)."]}